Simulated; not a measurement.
{"formula": "AgTeO3", "space_group": "P2_1/m", "property": "band gap", "method": {"name": "HSE06, without phonons or spin–orbit coupling, but for the values that name the coupling", "program": "dft", "known_error": "In our tests on 80 compounds of Cu or Ag, HSE06 missed the measured gap by 0.35 eV on average, and was usually too narrow."}, "notes": ["The change that spin–orbit coupling makes to the gap is from HSE06 made self-consistent with it.", "Coordinates of k are in the reciprocal axes of the conventional cell."], "structure": {"cell": {"a": 5.484, "b": 7.414, "c": 6.94, "beta": 101.42}, "sites": [["Ag", "2a", 0, 0, 0], ["Ag", "2e", 0.4301, 0.25, 0.1775], ["Te", "2c", 0, 0, 0.5], ["Te", "2e", 0.5171, 0.25, 0.6816], ["O", "2e", 0.6614, 0.25, 0.9448], ["O", "2e", 0.9021, 0.25, 0.4367], ["O", "4f", 0.2271, 0.0108, 0.3253], ["O", "4f", 0.2626, 0.0639, 0.7224]], "relaxed_in": "r²SCAN", "starting_structure": "a calculated one from the Materials Project"}, "values": {"band_gap_eV": 2.69, "gap_type": "indirect", "valence_top_at": "zone-boundary point k = (0.5, 0, 0)", "conduction_bottom_at": "Γ", "least_direct_gap_eV": 2.88, "least_direct_gap_at": "Γ", "band_gap_with_spin_orbit_eV": 2.67, "least_direct_gap_with_spin_orbit_eV": 2.85}, "ground_state": {"method": "r²SCAN", "program": "dft", "energy_above_hull_meV_per_atom": 0, "band_gap_eV": 1.72, "band_gap_with_spin_orbit_eV": 1.7, "magnetic_order": "none"}, "run_times": {"this_property": ["HSE06 single point with band energies, 2 runs (20 atoms, bands at 1 k-point): 18 s (20 k-points) and 40 s (45 k-points) on 16 vCPUs (AMD EPYC).", "HSE06+SOC single point with band energies (20 atoms, 20 k-points, bands at 1 k-point): 1.8 min on 32 vCPUs (AMD EPYC).", "Together these used 72 vCPU-minutes."]}}